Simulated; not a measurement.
{"formula": "NiMnTe3", "space_group": "R-3", "property": "magnetic moments under pressure", "method": {"name": "r²SCAN, from cells of slightly less and more volume with the shape and atoms relaxed, at 0 K", "program": "dft", "known_error": "In our tests of r²SCAN on three strongly magnetic metals, the net moment's fall with pressure was within 12% of the measured one in two of them, but three times too small in YFe₂, and in 29 crystals whose d ln m/d ln V was 1 or more, another meta-GGA found no magnetic order in half, and typically differed by a factor of two in the rest."}, "notes": ["The values leave out spin–orbit coupling.", "The remaining notes are on the crystal's structure and ground state.", "r²SCAN can give a metal moments that are too large, or that the real one lacks, and can choose the wrong order."], "caution": "The crystal's structure or ground state is in some doubt; see the notes after the results.", "values": {"log_moment_slope_with_log_volume": 0.94, "hydrostatic_bulk_modulus_GPa": 50.3}, "structure": {"cell": {"a": 6.86, "c": 17.535}, "sites": [["Ni", "6c", 0, 0, 0.1598], ["Mn", "6c", 0, 0, 0.3463], ["Te", "18f", 0.0149, 0.3231, 0.7526]], "relaxed_in": "r²SCAN", "starting_structure": "a calculated one from the Alexandria database"}, "ground_state": {"method": "r²SCAN", "program": "dft", "energy_above_hull_meV_per_atom": 124, "magnetic_order": "antiferromagnetic", "kind_of_order_is_decided_in_this_method": false}, "notes_on_the_results": {"notes": ["With 2% less and more volume (steps of 0.02 in ln V), and the shape and atoms relaxed, in the same magnetic order, the pressure changes by +1.04 and −0.97 GPa, which is a bulk modulus of 50.3 GPa. Each 1% of volume changes a by 0.22% and c by 0.57%.", "The integral of the spin density's size, which is 1.02 μB per atom, changes by −1.92% when squeezed and by +1.83% when stretched, so d ln m/d ln V is 0.94.", "The remaining notes are on the crystal's structure and ground state.", "The magnetic order is undecided, since the lowest states are too close to rank with confidence.", "The Mn ions lie on a symmetry axis and, by a rough count from the net moment, may have their d level partly filled. Uniform strains that split it led to no clearly lower state, but no run started from a Jahn–Teller distortion that alternates from ion to ion. So r²SCAN could have missed a gap that needs such a distortion, or an order of the orbitals or charges."]}, "run_times": {"this_property": ["r²SCAN relaxation in a fixed cell, 5 runs (20 atoms, 196 k-points, spin-polarised): from 55 s (2 steps) to 86 s (3 steps) on 16 vCPUs (Intel Xeon), summing to 5.9 min."]}}